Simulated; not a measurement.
{"formula": "Rb2DyAcSe4", "space_group": "P2/m", "property": "refractive index and optical absorption", "method": {"name": "r²SCAN+rVV10 by independent particles, moved to HSE06's gap, without excitons, local fields, phonons or spin–orbit coupling", "program": "our DFT code", "known_error": "We have no test with 4f electrons held in the core, and in our tests on 54 other crystals with direct gaps over 1.2 eV, it missed the refractive index measured below the gap by 3% on average."}, "notes": ["The 4f electrons of Dy are held in the core, so every transition from or to them is missing, and the real crystal can absorb light below these onsets.", "Spin–orbit coupling, which is left out, may lower the onsets.", "The onsets share the error of HSE06's gap. In our tests on six semiconductors with 4f electrons in the core, HSE06's gap was narrower than the measured one, mostly an edge of absorption, by 0.35 eV on average and by up to 0.6.", "The remaining notes are on the crystal's structure and ground state.", "Dy is calculated as trivalent, with its 4f electrons held in the core, so their moment and levels are left out. Its PAW file is pslibrary's, regenerated with an added f projector that was set by agreement with VASP.", "The gap in r²SCAN+rVV10 is usually too narrow, but the 4f levels that are left out, above all Pr's and Tb's, can really lie inside a wide gap, and make the real one narrower still."], "structure": {"cell": {"a": 7.612, "b": 4.382, "c": 8.302, "beta": 107.65}, "sites": [["Rb", "1a", 0, 0, 0], ["Rb", "1e", 0.5, 0.5, 0], ["Dy", "1f", 0, 0.5, 0.5], ["Ac", "1g", 0.5, 0, 0.5], ["Se", "2m", 0.2164, 0, 0.6994], ["Se", "2n", 0.2452, 0.5, 0.2927]], "relaxed_in": "r²SCAN+rVV10", "starting_structure": "a calculated one from the Alexandria database"}, "values": {"refractive_index_at_long_wavelengths": 2.21, "electronic_permittivity": 4.9, "refractive_index_at_589_nm": 2.34, "refractive_index_at_589_nm_by_polarisation": {"perpendicular to the ab plane": 2.25, "along b": 2.38, "along a": 2.4}, "birefringence_at_long_wavelengths": 0.107, "birefringence_at_589_nm": 0.146, "abbe_number": 12, "onset_of_direct_absorption_at_1_per_μm_eV": 3.23, "onset_above_band_gap_eV": 0.31, "onset_of_direct_absorption_at_10_per_μm_eV": 3.54, "direct_absorption_at_589_nm_per_μm": 0, "efficiency_of_an_ideal_solar_cell_0.5_μm_thick_by_direct_absorption_percent": 2.5}, "ground_state": {"method": "r²SCAN+rVV10", "program": "our DFT code", "energy_above_hull_meV_per_atom": 24, "magnetic_order_without_4f_moments": "none"}, "notes_on_the_results": {"notes": ["Every transition is moved up by 0.48 eV, which makes the least direct gap 2.94 eV, as in HSE06. That is also its band gap, to within 0.02 eV.", "The transition across r²SCAN+rVV10's least direct gap, at Γ, is forbidden or nearly so: its Kane energy 2|p|²/m is under 0.01 eV. The first transition at that point whose mean Kane energy is 1 eV or more lies 0.57 eV higher.", "Some polarisation reaches 1 per μm at 3.17 eV, and at 3.32 eV all of them do, a spread of 0.15 eV. The first polarisation lies along b and the last perpendicular to the ab plane, 90° apart.", "Up to 10 eV, the mean ε₂, smoothed by 0.1 eV, has peaks of 5.9 at 4.2 eV and 7.9 at 6.8 eV.", "Sunlight (AM1.5G) offers 2.3 mA/cm² above the band gap of 2.92 eV, of which a film 500 nm thick on a mirror, with no reflection at its front, absorbs 1.0. With only the radiative loss of a perfect absorber with that gap, a film's efficiency would be 2.5%."]}, "run_times": {"this_property": ["Our DFT code, HSE06 single point with band energies (8 atoms, 48 k-points, bands at 5 k-points): 2.5 min on 16 vCPUs (AMD EPYC).", "Our DFT code, r²SCAN+rVV10 single point with independent-particle optics, 2 runs (8 atoms, 72 k-points): 20 s (1 k-point for the optics, 34 empty bands) and 4.4 min (63 empty bands, k·p interpolation between the k-points) on 4 vCPUs (AMD EPYC).", "Together these used 60 vCPU-minutes."]}}